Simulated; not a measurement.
{"formula": "C10H10N2O2", "space_group": "P2_1/c", "property": "spin–orbit splittings at the band edges", "method": {"name": "r²SCAN with spin–orbit coupling", "program": "dft", "known_error": "In our tests on 11 semiconductors with no atom heavier than tellurium, r²SCAN's split-off energies were typically 5% under the measured ones (in Carrier and Wei, arXiv:cond-mat/0403409), while its gaps are usually too narrow, and its spin splittings have had only one test against measurement (Sakano et al., arXiv:1205.3005)."}, "notes": ["The bands, and so the gap, were made self-consistent with spin–orbit coupling, with no atom moved.", "The crystal has an inversion, which with time reversal keeps every level twofold, so no band's spins are split.", "Coordinates of k are in the reciprocal axes of the conventional cell."], "caution": "The crystal's structure or ground state is in some doubt; see the notes after the results.", "structure": {"cell": {"a": 8.679, "b": 7.658, "c": 6.788, "beta": 89.71}, "sites": [["C", "4e", 0.0578, 0.1584, 0.0367], ["C", "4e", 0.1302, 0.008, 0.1032], ["C", "4e", 0.351, 0.5246, 0.0757], ["C", "4e", 0.4134, 0.6433, 0.9407], ["C", "4e", 0.4389, 0.1185, 0.6344], ["H", "4e", 0.1039, 0.2126, 0.5674], ["H", "4e", 0.1618, 0.6586, 0.1172], ["H", "4e", 0.2367, 0.0139, 0.1861], ["H", "4e", 0.3463, 0.7553, 0.894], ["H", "4e", 0.3922, 0.209, 0.7423], ["O", "4e", 0.2068, 0.5422, 0.1521], ["N", "4e", 0.0723, 0.6496, 0.5664]], "relaxed_in": "r²SCAN+rVV10", "starting_structure": "a measured one from the Crystallography Open Database"}, "values": {"r²SCAN_gap_without_the_coupling_eV": 1.96, "r²SCAN_gap_with_the_coupling_eV": 1.96, "valence_top_at": "zone-boundary point k = (0.5, 0.5, 0.5)", "conduction_bottom_at": "zone-boundary point k = (0.5, 0.5, 0.5)", "valence_spin_splitting_meV": 0, "valence_spin_splitting_coefficient_α_eV_Å": 0, "conduction_spin_splitting_meV": 0, "conduction_spin_splitting_coefficient_α_eV_Å": 0}, "ground_state": {"method": "r²SCAN+rVV10", "program": "dft", "energy_above_hull_meV_per_atom": 230, "magnetic_order": "none"}, "notes_on_the_results": {"notes": ["Without the coupling, neither edge is a threefold level that lies clear of the other bands, so no split-off energy is given.", "The remaining notes are on the crystal's structure and ground state.", "Its volume ends 5% smaller than in the measured structure from which it began. The calculation leaves out thermal and zero-point expansion.", "Another structure of this formula, in space group P2_12_12_1, made of separate C₅H₅ON molecules, lies 56 meV per atom below the crystal.", "In our tests on crystals of molecules, so narrow a gap in r²SCAN+rVV10 was typically 25 to 40% narrower than HSE06's, which may itself be too narrow."]}, "run_times": {"this_property": ["r²SCAN single point, 2 runs (48 atoms): 4 s (24 k-points) and 12 s (96 k-points) on 16 vCPUs (AMD EPYC).", "r²SCAN single point with band energies, 3 runs (48 atoms, 24 k-points): from 5 s (bands at 10 k-points) to 13 s (bands at 70 k-points) on 16 vCPUs (AMD EPYC), summing to 28 s.", "r²SCAN+SOC single point with band energies (48 atoms, 24 k-points, with a search for the band edges over many further k-points): 10 s on 16 vCPUs (AMD EPYC).", "Together these used 14 vCPU-minutes."]}}